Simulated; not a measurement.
{"formula": "CdO", "space_group": "Fm-3m", "property": "the optical frequencies, with the atoms that move in each", "method": {"name": "lattice dynamics at Γ, starting from the crystal as relaxed in r²SCAN+D4", "program": "our DFT code", "run_in": "r²SCAN+D4", "as_run": ["Our DFT code calculated the vibrations at Γ from displacements in r²SCAN+D4, for the relaxed crystal."], "in_general": "The harmonic frequencies at the zone centre of the primitive cell are calculated in the ground state's own method and magnetic order, for a metal or an insulator. They leave out the longitudinal shift, anharmonicity and the rest of the zone, so they can't show that a crystal is stable. Against 15 or more crystals' measurements, r²SCAN's and HSE06's highest frequency was typically 2 or 3% off, more if soft. Our DFT code gives the force constants, or VASP the forces on displaced atoms, from which our own scripts take them. The scripts impose the crystal's symmetry and the acoustic sum rule, and find the modes."}, "notes": ["Our DFT code calculated the vibrations at Γ from displacements in r²SCAN+D4, for the relaxed crystal."], "values": {"lowest_optical_vibration_at_Γ_in_cm⁻¹": 270, "highest_vibration_at_Γ_without_the_longitudinal_shift_in_cm⁻¹": 270}, "structure": {"cell": {"a": 4.692}, "sites": [["Cd", "4a", 0, 0, 0], ["O", "4b", 0.5, 0.5, 0.5]], "relaxed_in": "r²SCAN+D4", "starting_structure": "a measured one from the Crystallography Open Database"}, "notes_on_the_results": {"notes": ["Optical vibrations at Γ in cm⁻¹: 270 (×3). Its kinetic energy is 88% O and 12% Cd. In a polar crystal these are the transverse frequencies.", "Each element's frequency in cm⁻¹, if one of its atoms moved in every primitive cell, all in step, with the other atoms held, as a root mean square over sites and directions: Cd 95 and O 252. That leaves out the forces between an atom and its own copies, the nearest 3.3 Å away, so an atom that moved alone could be far faster. The root mean square of all the frequencies at Γ, with the three acoustic ones as zero, is 191 cm⁻¹."]}, "run_times": {"this_calculation": ["Our DFT code, r²SCAN+D4 finite-difference Γ-point phonons with their ground state (2 atoms, 8×8×8 k-mesh): 7 s on 4 vCPUs (Intel Xeon)."]}}